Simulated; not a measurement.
{"material": "amorphous SiO₂/largely crystalline HfO₂ with an oxide layer of 50% La and 50% Nb, at 10.9×10¹⁴ cations/cm²", "family": "thinner and thicker dipole layers between amorphous silica and largely crystalline hafnia", "design": {"dopant": "La", "codopant": "Nb", "share": 50, "cations": 12}, "added_cations_1e14_per_cm2": {"La": 5.44, "Nb": 5.44}, "method": "Learned potentials made this structure. NEP89 quenched the two films, and PET-MAD relaxed them, and then, with every mass set to 25 u, melted the middle of the stack at 5000 K, held it at 3200 K for 4.5 ps, cooled it to 1400 K in 9 ps and then to 100 K, and relaxed it. r²SCAN at 500 eV (PAW, Γ point, dipole correction) then relaxed it for up to 12 steps, towards 0.12 eV/Å. Atoms tagged 0 stayed where the potentials put them, and those tagged 2 moved as one body. The undoped stacks' and crystalline oxides' values were calculated beforehand in the DFT code, with the same PAW files. A threshold shift is the vacuum step of a blank, which is the same stack with a layer of HfO₂, less this stack's. The blank's layer has as many cations as this one. What HSE06 adds to the blank is taken from a blank with eight. No cell was tested for whether bonds still join the silica to the hafnia.", "check_against_measurements": "At this dose the method failed its check. With La, Al and Y, mean shifts from the blank were 0.37 V off, where predicting no shift gives 0.29, though the three came out in the measured order. From the stack with no layer, which wasn't the check's zero, they were 0.20 V off. The measured values were interpolated or scaled from other doses, and the other elements and quantities are unchecked at this one. Measured with La alone, in other stacks: −55 mV for each 10¹⁴/cm² (Suarez-Segovia et al., IEEE Electron Device Letters), and −0.35 V from a cap of unknown dose (Sato et al., VLSI Symposium 2008). No measured shift was compared for Nb.", "limits": "There is no silicon channel, gate metal or fixed charge, and the layer was put at the interface by hand. The potentials have no explicit long-range electrostatics. PET-MAD's energies favour large dipoles more than r²SCAN's do, so it probably exaggerates differences between layers. The slab's free faces can set its gap. The melt's height is fixed by an assumed volume for each oxide, which the added thickness mostly repeats.", "note": "This is one small glass. Its step scatters from glass to glass by 0.6 to 1.2 V, depending on the layer, so only the mean of many is a prediction. A state's shares are as the DFT code divides it among the atoms, and another division would give other shares.", "zero_of_the_shifts": "The blank only adds HfO₂ to HfO₂, which should shift nothing, yet its vacuum step lies 0.41 ± 0.05 V from that of the stack with no layer, for an unknown cause. So the zero of these shifts is unsure by about that much, and those from the blank were mostly more negative than the measured ones.", "threshold_shift_of_all_cells_V": {"mean": -0.447, "standard_error": 0.075, "cells": 128, "mean_from_the_stack_with_no_layer": -0.037}, "r2SCAN": {"vacuum_step_hafnia_less_silica_eV": -1.866, "slab_gap_eV": 3.147, "highest_filled_state_shares": {"O": 0.95, "Si": 0.02, "Hf": 0.01, "Nb": 0.01, "La": 0.03}, "lowest_empty_state_shares": {"O": 0.32, "Si": 0.0, "Hf": 0.06, "Nb": 0.62, "La": 0.0}, "threshold_shift_V": 0.089, "largest_force_left_eV_per_angstrom": 0.099, "dopants": {"La": {"effective_coordination_number": 5.5, "oxygen_bond_angstrom": 2.445, "share_of_its_oxygens_on_Si": 0.3, "share_of_its_oxygens_on_Hf": 0.4}, "Nb": {"effective_coordination_number": 4.85, "oxygen_bond_angstrom": 1.924, "share_of_its_oxygens_on_Si": 0.08, "share_of_its_oxygens_on_Hf": 0.54}}, "Si_O_Si_bridges": 44, "oxygens_on_one_Si": 8, "O_O_bonds": 0}, "structure_from_the_learned_potentials": {"cell_angstrom": [10.5, 10.5, 31.0], "elements": "O O O Si O O Si Si O O O O O O Si O O Si Si O O O Si O O Si Si Si Si O O O Si Si O O O O O O O O O Si O Si O O O O O O Si Si Si O Si O Si O Si O O Si O Si Si O O O O O O O Hf O O O Hf O O O Hf O O O O Hf Hf Hf O Hf Hf Hf O Hf Hf O Hf O Hf Hf O O O Hf Hf O O O O O Hf O O O Hf O O O Hf Hf O Hf O Hf Hf O O O O O O O O O Hf O O O O O O O Nb O O O O O O O La Nb O O O O O Nb La O O O O O La Nb O O O Nb La O O O Nb La La O", "tags": "001010111011001110000110000011110101011110001100110011000111111100001100212122211211121222112121112111212212211112122212222121111112221122221212111111111111111111111111111111111111", "positions_angstrom": [[1.993, 1.491, 8.785], [4.124, 2.274, 7.388], [0.35, 6.595, 11.937], [9.264, 4.665, 5.864], [8.713, 9.214, 10.011], [5.684, 2.677, 5.356], [4.684, 10.223, 9.427], [4.012, 4.856, 10.614], [7.629, 0.97, 9.972], [8.797, 4.752, 7.418], [9.112, 3.531, 12.338], [0.773, 5.697, 9.545], [2.145, 7.383, 7.848], [10.11, 0.345, 8.54], [6.526, 6.148, 9.698], [9.711, 1.315, 11.021], [3.442, 3.708, 9.577], [0.971, 0.713, 7.777], [4.201, 2.12, 5.782], [4.209, 0.537, 5.42], [8.827, 8.846, 5.873], [4.679, 4.073, 11.858], [9.14, 0.287, 9.857], [0.707, 1.694, 6.494], [6.186, 9.282, 5.853], [2.077, 8.446, 6.615], [9.853, 7.606, 6.183], [4.667, 9.713, 6.241], [6.272, 1.299, 10.901], [5.615, 0.631, 12.208], [7.311, 6.118, 11.074], [6.664, 4.758, 8.859], [0.854, 7.152, 8.812], [0.052, 3.631, 13.122], [7.365, 2.613, 7.487], [4.912, 6.07, 9.966], [4.688, 10.034, 7.829], [3.543, 9.681, 10.379], [0.011, 7.972, 14.769], [0.86, 8.277, 10.038], [7.033, 2.67, 11.449], [10.065, 7.369, 7.809], [2.804, 2.816, 5.209], [7.881, 3.848, 8.405], [5.095, 1.292, 9.77], [8.657, 2.606, 11.05], [1.689, 9.894, 7.22], [1.978, 3.761, 7.486], [1.027, 4.091, 11.897], [7.058, 7.407, 8.745], [3.549, 8.567, 5.94], [7.71, 10.076, 7.876], [0.569, 8.172, 11.627], [1.207, 5.492, 11.113], [2.926, 2.761, 8.355], [8.186, 3.61, 5.19], [1.425, 3.113, 6.101], [6.039, 9.385, 9.944], [10.342, 1.441, 14.885], [7.055, 5.999, 14.932], [7.372, 8.962, 9.097], [0.662, 2.233, 13.655], [1.731, 8.712, 12.751], [0.403, 9.14, 13.784], [9.304, 6.249, 5.447], [7.235, 2.443, 5.865], [7.643, 9.903, 6.266], [7.726, 0.898, 5.574], [8.821, 3.4, 9.649], [2.78, 5.787, 11.165], [0.268, 4.088, 5.53], [0.856, 7.983, 5.632], [8.28, 4.832, 25.757], [9.43, 8.354, 22.09], [1.736, 3.08, 25.381], [2.135, 1.802, 18.32], [8.278, 1.333, 25.753], [0.264, 10.081, 23.996], [9.651, 8.33, 24.282], [1.569, 1.28, 22.334], [3.67, 2.972, 20.476], [0.262, 3.082, 23.994], [7.564, 9.935, 18.087], [4.951, 1.891, 18.589], [9.404, 4.832, 22.173], [2.987, 10.088, 23.798], [4.101, 8.335, 22.152], [1.736, 10.081, 25.383], [1.737, 6.579, 25.377], [6.987, 6.58, 25.385], [1.038, 10.175, 20.277], [2.524, 10.053, 21.71], [4.403, 8.332, 24.28], [0.253, 8.333, 20.196], [3.031, 8.333, 25.749], [8.145, 9.96, 21.593], [8.144, 6.596, 21.725], [8.941, 3.645, 19.924], [6.983, 3.08, 25.382], [0.737, 8.195, 18.24], [8.009, 3.262, 21.624], [8.378, 5.108, 18.39], [0.588, 1.332, 25.809], [4.321, 6.678, 20.072], [3.031, 4.83, 25.748], [9.65, 1.331, 24.282], [10.006, 7.846, 16.7], [5.839, 8.334, 25.81], [5.512, 3.08, 23.992], [6.199, 8.524, 18.646], [8.822, 1.36, 21.884], [9.955, 9.091, 12.403], [5.288, 8.523, 20.348], [2.989, 6.582, 23.794], [0.27, 4.443, 18.38], [5.515, 6.582, 23.995], [4.398, 1.33, 24.282], [0.59, 4.833, 25.807], [6.204, 0.144, 16.683], [8.238, 10.081, 23.798], [6.986, 10.081, 25.382], [9.648, 4.831, 24.282], [8.281, 8.331, 25.755], [5.114, 4.604, 20.166], [0.59, 8.328, 25.808], [2.894, 6.548, 21.687], [0.26, 4.81, 20.447], [9.308, 6.422, 20.06], [6.494, 4.775, 18.695], [1.605, 8.232, 21.793], [4.079, 1.235, 22.144], [8.237, 6.581, 23.799], [0.265, 6.58, 23.988], [5.838, 4.831, 25.806], [6.193, 2.752, 20.914], [1.676, 4.767, 21.999], [4.402, 4.83, 24.278], [5.837, 1.33, 25.808], [2.984, 3.076, 23.794], [3.029, 1.332, 25.757], [4.25, 4.976, 22.101], [8.234, 3.084, 23.798], [1.522, 6.43, 20.073], [5.517, 10.082, 23.989], [0.33, 4.305, 16.393], [3.916, 10.086, 20.142], [3.711, 0.036, 14.144], [0.923, 2.908, 20.549], [5.902, 3.145, 14.349], [0.802, 6.119, 16.471], [0.52, 10.475, 14.645], [8.121, 1.338, 18.248], [7.228, 2.323, 16.15], [2.361, 2.882, 21.843], [6.442, 0.033, 20.566], [4.102, 1.757, 16.077], [6.884, 5.138, 21.352], [3.764, 4.475, 18.504], [8.991, 9.531, 16.864], [5.518, 6.961, 15.021], [4.293, 9.011, 12.439], [2.227, 3.855, 16.335], [8.552, 6.792, 17.42], [5.531, 8.861, 14.86], [10.377, 4.518, 14.451], [8.827, 4.061, 16.751], [10.336, 1.466, 18.934], [4.984, 1.33, 20.337], [6.89, 8.176, 21.548], [8.968, 9.574, 19.789], [4.284, 6.291, 16.188], [4.484, 10.223, 15.895], [4.109, 2.323, 13.531], [3.48, 9.15, 16.893], [0.203, 2.13, 16.319], [8.758, 1.532, 14.687], [3.345, 2.815, 17.547], [6.817, 4.822, 12.886], [2.755, 6.636, 17.813], [4.957, 6.695, 13.289]]}, "structure_after_r2SCAN": {"cell_angstrom": [10.5, 10.5, 31.0], "elements": "O O O Si O O Si Si O O O O O O Si O O Si Si O O O Si O O Si Si Si Si O O O Si Si O O O O O O O O O Si O Si O O O O O O Si Si Si O Si O Si O Si O O Si O Si Si O O O O O O O Hf O O O Hf O O O Hf O O O O Hf Hf Hf O Hf Hf Hf O Hf Hf O Hf O Hf Hf O O O Hf Hf O O O O O Hf O O O Hf O O O Hf Hf O Hf O Hf Hf O O O O O O O O O Hf O O O O O O O Nb O O O O O O O La Nb O O O O O Nb La O O O O O La Nb O O O Nb La O O O Nb La La O", "tags": "001010111011001110000110000011110101011110001100110011000111111100001100212122211211121222112121112111212212211112122212222121111112221122221212111111111111111111111111111111111111", "positions_angstrom": [[1.993, 1.491, 8.785], [4.124, 2.274, 7.388], [0.441, 6.611, 11.921], [9.264, 4.665, 5.864], [8.716, 9.189, 10.005], [5.684, 2.677, 5.356], [4.716, 10.23, 9.419], [4.057, 4.874, 10.567], [7.655, 0.954, 9.945], [8.797, 4.752, 7.418], [9.19, 3.53, 12.295], [0.796, 5.696, 9.524], [2.145, 7.383, 7.848], [10.11, 0.345, 8.54], [6.541, 6.179, 9.629], [9.734, 1.287, 11.013], [3.459, 3.716, 9.563], [0.971, 0.713, 7.777], [4.201, 2.12, 5.782], [4.209, 0.537, 5.42], [8.827, 8.846, 5.873], [4.759, 4.087, 11.789], [9.153, 0.26, 9.853], [0.707, 1.694, 6.494], [6.186, 9.282, 5.853], [2.077, 8.446, 6.615], [9.853, 7.606, 6.183], [4.667, 9.713, 6.241], [6.32, 1.322, 10.862], [5.68, 0.646, 12.168], [7.359, 6.207, 10.985], [6.664, 4.747, 8.863], [0.854, 7.152, 8.812], [0.154, 3.617, 13.029], [7.365, 2.613, 7.487], [4.93, 6.098, 9.903], [4.688, 10.034, 7.829], [3.58, 9.702, 10.383], [0.112, 7.994, 14.675], [0.892, 8.291, 10.009], [7.097, 2.679, 11.413], [10.065, 7.369, 7.809], [2.804, 2.816, 5.209], [7.881, 3.848, 8.405], [5.138, 1.299, 9.741], [8.719, 2.597, 11.019], [1.689, 9.894, 7.22], [1.978, 3.761, 7.486], [1.096, 4.077, 11.792], [7.052, 7.418, 8.651], [3.549, 8.567, 5.94], [7.71, 10.076, 7.876], [0.664, 8.185, 11.6], [1.271, 5.508, 11.073], [2.926, 2.761, 8.355], [8.186, 3.61, 5.19], [1.425, 3.113, 6.101], [6.055, 9.366, 9.934], [10.478, 1.447, 14.803], [7.213, 6.0, 14.835], [7.384, 8.948, 9.074], [0.769, 2.217, 13.541], [1.848, 8.714, 12.703], [0.534, 9.178, 13.725], [9.304, 6.249, 5.447], [7.235, 2.443, 5.865], [7.643, 9.903, 6.266], [7.726, 0.898, 5.574], [8.856, 3.391, 9.618], [2.84, 5.811, 11.14], [0.268, 4.088, 5.53], [0.856, 7.983, 5.632], [8.41, 4.85, 25.644], [9.58, 8.361, 21.983], [1.866, 3.098, 25.268], [2.32, 1.786, 18.188], [8.408, 1.351, 25.64], [0.394, 10.099, 23.883], [9.781, 8.348, 24.169], [1.727, 1.322, 22.195], [3.842, 2.963, 20.334], [0.392, 3.1, 23.881], [7.746, 9.952, 17.959], [5.147, 1.914, 18.477], [9.554, 4.854, 22.068], [3.117, 10.106, 23.685], [4.242, 8.359, 22.04], [1.866, 10.099, 25.27], [1.867, 6.597, 25.264], [7.117, 6.598, 25.272], [1.205, 10.176, 20.163], [2.678, 10.072, 21.59], [4.532, 8.35, 24.166], [0.41, 8.332, 20.093], [3.161, 8.351, 25.636], [8.304, 9.973, 21.478], [8.289, 6.604, 21.618], [9.114, 3.655, 19.834], [7.113, 3.098, 25.269], [0.9, 8.18, 18.14], [8.158, 3.274, 21.51], [8.572, 5.132, 18.273], [0.718, 1.35, 25.696], [4.493, 6.691, 19.979], [3.161, 4.848, 25.635], [9.78, 1.349, 24.169], [10.163, 7.852, 16.606], [5.969, 8.352, 25.697], [5.642, 3.098, 23.878], [6.373, 8.558, 18.555], [8.98, 1.374, 21.791], [10.075, 9.146, 12.359], [5.457, 8.547, 20.242], [3.119, 6.6, 23.68], [0.384, 4.523, 18.265], [5.645, 6.6, 23.882], [4.528, 1.348, 24.169], [0.72, 4.851, 25.694], [6.388, 0.144, 16.566], [8.368, 10.099, 23.685], [7.116, 10.099, 25.269], [9.778, 4.849, 24.169], [8.411, 8.349, 25.642], [5.29, 4.614, 20.042], [0.72, 8.346, 25.695], [3.05, 6.563, 21.57], [0.418, 4.826, 20.352], [9.462, 6.445, 19.955], [6.701, 4.771, 18.624], [1.755, 8.246, 21.691], [4.232, 1.264, 22.032], [8.367, 6.599, 23.686], [0.395, 6.598, 23.875], [5.968, 4.849, 25.693], [6.363, 2.753, 20.802], [1.811, 4.782, 21.914], [4.532, 4.848, 24.164], [5.966, 1.348, 25.695], [3.114, 3.094, 23.682], [3.159, 1.35, 25.644], [4.368, 4.947, 21.988], [8.364, 3.102, 23.685], [1.687, 6.439, 19.978], [5.647, 10.1, 23.876], [0.472, 4.324, 16.276], [4.075, 10.112, 20.025], [3.821, 0.021, 14.11], [1.135, 2.951, 20.38], [6.026, 3.165, 14.251], [0.965, 6.137, 16.324], [0.699, 10.494, 14.611], [8.276, 1.35, 18.156], [7.334, 2.354, 16.053], [2.543, 2.914, 21.715], [6.598, 0.043, 20.502], [4.291, 1.764, 15.999], [7.024, 5.148, 21.281], [3.964, 4.487, 18.389], [9.223, 9.578, 16.79], [5.678, 6.953, 14.95], [4.423, 8.994, 12.385], [2.379, 3.871, 16.266], [8.685, 6.832, 17.322], [5.689, 8.857, 14.786], [10.549, 4.524, 14.347], [8.982, 4.084, 16.626], [10.514, 1.458, 18.816], [5.146, 1.34, 20.218], [7.046, 8.184, 21.44], [9.134, 9.585, 19.683], [4.441, 6.206, 16.068], [4.647, 10.2, 15.818], [4.216, 2.326, 13.465], [3.677, 9.096, 16.824], [0.374, 2.172, 16.211], [8.897, 1.52, 14.619], [3.516, 2.827, 17.433], [6.916, 4.855, 12.779], [2.914, 6.624, 17.678], [5.117, 6.695, 13.22]]}, "run_times": ["melt and quench of 2 cells with the learned potential PET-MAD, 64 runs (180 atoms): 2,250 to 5,180 s each on 4 vCPUs (AMD EPYC, Intel Xeon).", "r²SCAN relaxation, 128 runs (180 atoms): 137 to 967 s each on 16 vCPUs (AMD EPYC, Intel Xeon).", "HSE06 single point, 4 runs (180 atoms): 591 to 1,078 s each on 16 vCPUs (AMD EPYC, Intel Xeon)."]}